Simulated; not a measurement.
{"formula": "Mg4NiIrIn2", "space_group": "P-6m2", "property": "electric field gradients and quadrupole couplings", "method": {"name": "r²SCAN", "program": "our DFT code", "known_error": "These runs use's own PAW data, which differ from the ground state's."}, "notes": ["The gradients are for atoms at rest. Vzz is the tensor's principal value of largest size. A coupling is the size of eQVzz/h, for the isotope's tabulated quadrupole moment Q (Stone, IAEA, INDC(NDS)-0833, 2021). A site's number counts its element's sites in the structure's order.", "Spin–orbit coupling is left out, which can move the gradients at and beside Ir and In. In our tests it moved some heavy elements' by next to nothing, and Bi's in Bi₂Se₃ by over half."], "structure": {"cell": {"a": 4.565, "c": 8.376}, "sites": [["Mg", "2g", 0, 0, 0.3284], ["Mg", "2h", "1/3", "2/3", 0.1739], ["Ni", "1a", 0, 0, 0], ["Ir", "1d", "1/3", "2/3", 0.5], ["In", "1e", "2/3", "1/3", 0], ["In", "1f", "2/3", "1/3", 0.5]], "relaxed_in": "r²SCAN", "starting_structure": "a calculated one from the Open Quantum Materials Database"}, "values": {"sites": {"Mg1": {"Vzz_1e21_V_per_m2": -0.47, "asymmetry": 0.0, "isotope": "25Mg", "quadrupole_coupling_size_MHz": 2.26, "highest_NQR_line_MHz": 0.677}, "Mg2": {"Vzz_1e21_V_per_m2": -1.37, "asymmetry": 0.0, "isotope": "25Mg", "quadrupole_coupling_size_MHz": 6.61, "highest_NQR_line_MHz": 1.98}, "Ni": {"Vzz_1e21_V_per_m2": -0.47, "asymmetry": 0.0, "isotope": "61Ni", "quadrupole_coupling_size_MHz": 1.86, "highest_NQR_line_MHz": 0.93}, "Ir": {"Vzz_1e21_V_per_m2": -1.41, "asymmetry": 0.0, "Vzz_axis": "along c (towards a neighbouring Mg)", "isotope": "191Ir", "quadrupole_coupling_size_MHz": 27.8, "highest_NQR_line_MHz": 13.9}, "In1": {"Vzz_1e21_V_per_m2": 23.2, "asymmetry": 0.0, "isotope": "115In", "quadrupole_coupling_size_MHz": 433, "highest_NQR_line_MHz": 72.2}, "In2": {"Vzz_1e21_V_per_m2": 29.7, "asymmetry": 0.0, "isotope": "115In", "quadrupole_coupling_size_MHz": 555, "highest_NQR_line_MHz": 92.5}}}, "ground_state": {"method": "r²SCAN", "program": "our DFT code", "energy_above_hull_meV_per_atom": 18, "magnetic_order": "none"}, "notes_on_the_results": {"notes": ["By Löwdin's projections in our DFT code, Ir's d orbitals hold 8.58 electrons, and dxy + dx²−y² − (dxz + dyz)/2 − dz² is −0.13, with z along the axis of Vzz. These counts move charge from anions to cations, so they compare only between sites with like neighbours, and to about 0.03 electron. A positive imbalance makes Vzz more positive, but uneven p orbitals, which aren't counted, often outweigh it.", "The gradient at Ir is less sure than the known error says.", "The gradient at Ni is less sure than the known error says. In our repeats of gradients over 0.3 × 10²¹ V/m² that passed our other checks, our DFT code's and VASP's sizes differed by over a quarter at 17 of 48 sites of Ni, against 4% of the sites of most other elements.", "At Mg1, Mg2, Ni, In1 and In2, a coarser mesh of k-points may change the gradient by up to a quarter, or by 0.04 × 10²¹ V/m² where it is small."]}, "run_times": {"this_property": ["Our DFT code, r²SCAN single point with electric field gradients (8 atoms, 3,240 k-points): 2.7 min on 4 vCPUs (Intel Xeon).", "Our DFT code, r²SCAN single point with electric field gradients on a coarser k-mesh as a check (8 atoms, 1,568 k-points): 52 s on 4 vCPUs (Intel Xeon).", "Our DFT code, r²SCAN single point (8 atoms, 726 k-points): 26 s on 4 vCPUs (AMD EPYC).", "Together these used 16 vCPU-minutes."]}}